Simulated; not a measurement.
{"subject": "A step of wet etching: the Si–H bond of SiH(CH₃)₂–H, attacked in water by F⁻, with 3 further water molecules", "context": "The cluster is a free molecule that stands for one site of hydrogen-rich SiC or SiCO, with no lattice to hold it. The etchant is met in ammonium fluoride and buffered HF. Clusters and etchants are crossed systematically, so this needn't be a workable etch, and one step's rate isn't a film's etch rate.", "cluster_smiles": "C[SiH:1](C)[H:2]", "etchant_smiles": "[F-:3]", "numbered_atoms": "1 is the centre, 2 leaves it, and 3 or an atom like it attacks. Protons on N, O, S and halogens are free to move, so the names are of the starting forms.", "total_charge": -1, "method": {"search": "A learned potential (OrbMol-v2), with a correction for the solvent that we fitted to DFT, searched at random for the complexes, intermediates and saddles, with protons passing directly or by way of the other molecules. It kept only paths on which the named etchant breaks the named bond, though a water may bind the centre too, and which leave the cluster's other bonds whole. So an attack by another of the molecules, on another bond or on a capping group may be faster. Most of that search ran on a quicker network that we taught to copy the potential, which then refined the lowest. All structures are closed shells, so no path by way of radicals, or of the solid's own electrons and holes, was searched.", "structures_and_vibrations": "B3LYP-D4 in PySCF, in a C-PCM continuum of water with SMD's radii (but at least 2 Å for metals), then converged the lowest candidates, followed each saddle downhill to both its ends by relaxations in short steps, and gave the vibrations, by differences of its forces. Its basis is def2-SVP on H to F, and def2-TZVP on heavier atoms without the main groups' f functions, with diffuse functions on N, chalcogens and halogens. Every structure, vibration and energy here is from DFT or beyond. ", "energies": "Final energies are single points by PySCF, in the def2-TZVPD basis with density fitting, in SMD's continuum of water at 25 °C, with SMD18's radii for Br and I and at least 2 Å for each metal. Elements past Kr have def2's scalar-relativistic core potentials, and there is no other relativity, no spin–orbit coupling and no counterpoise correction. The second continuum is C-PCM, with 1.2 times the van der Waals radii (1.32 Å for H, and at least 2.4 Å for metals) and no surface tensions. The values in a vacuum are on the same structures. There most ions with two or more negative charges don't bind their last electrons, which only the basis holds in. CCSD(T) is a composite estimate of its basis limit in a vacuum, with ωB97M-V's solvation energy added: Hartree–Fock in quadruple zeta, MP2's correlation extrapolated from triple and quadruple zeta (both by PySCF), and Psi4's DLPNO-CCSD(T) less its local MP2 in triple zeta, with its normal cut-offs, but for a tight one on pairs and looser ones on triples. The bases are jun-cc-pV(n+d)Z for H, B to F and Al to Cl, cc-pwCVnZ for the d block, and aug-cc-pwCVnZ less its highest diffuse shell for the heavier p block, with core potentials from Cu on. The d block's outer cores and the heavier p block's d shells are correlated, and other cores are frozen. On 14 small reactions of ours, the local approximation was 0.014 eV (0.6% of their mean size) from canonical CCSD(T) on average, and at most 0.04 eV (3%), and bound every complex a little too weakly.", "charges_and_bond_orders": "Charges, Wiberg's bond orders (both in intrinsic atomic orbitals) and frontier levels are ωB97M-V's in SMD. Atoms are numbered by their lines in that point's own structure, and angles are in degrees.", "free_energies": "A free energy adds to each method's energy the zero-point and thermal terms of a rigid rotor and harmonic oscillator, with Grimme's free-rotor entropy for soft modes, at 1 mol/L. Each state is the lowest arrangement that was found for it, with no symmetry number or entropy of conformers, so values are for one bond. Changes of conformer and of hydrogen bonds, the moves of protons away from an intermediate's centre or within the reactants' and products' complexes, and a metal's uptake of water are all taken to be fast.", "barriers_and_rates": "The barrier is the largest rise in free energy along the path, from the separate reactants, their complex, or any intermediate that is reached before that rise's top. B3LYP-D4, with estimated thermal terms, judges which minima off the path are so reached. But where such a minimum seemed deep enough to raise the barrier, and its way in lay within about 30 kJ/mol of that top, ωB97M-V at 25 °C settles it for all methods. Every method's barrier is along the path that is lowest by ωB97M-V, which needn't be its own lowest. Rates are Eyring's, with no tunnelling or recrossing. The continuum is that of pure water at 25 °C at every temperature, which is a rough stand-in for a hot or concentrated bath, and its own entropy is counted in the energy. Bringing molecules together costs a gas's entropy here, so a barrier from the separate reactants probably grows too fast with temperature, by roughly 15 kJ/mol in 100 K, and these rates give no reliable activation energy."}, "known_errors": "These calculations missed their check against measurements, in every method. On 31 measured rates of molecules in water, ωB97M-V's barriers are 13 kJ/mol (17%) off on average, which is over a hundredfold in rate. It orders 49 of 53 clearly different pairs of molecules' rates rightly, but its differences are about as far off as the measured ones are large. Against 19 etch rates of Si, Ge and their compounds, each taken as one site's barrier, it's 27 kJ/mol (30%) off, and orders only 16 of 21 clear pairs rightly, so it doesn't predict selectivities. Its 22 activation energies are 30 kJ/mol (51%) too low on average. No molecule tested an oxidation, fluoride's attack on Si, or any bond of Si or Ge but Si–O, and nothing tested HfO₂, ZrO₂, a low-k film or any III–V compound but AlN. For Si–Si and Si–H bonds, ωB97M-V's barriers are 4 kJ/mol (5%) off on average against five etch rates of silicon, in baths with no oxidant. In our own tests, three new searches in place of the one, with an earlier and less thorough way of following them up, moved 102 barriers by 4 kJ/mol (6%) on average, 13 of them by over 10, and by at most 26. Converging and vibrating the structures again in a triple-zeta basis on every atom moved 21 smaller cases' barriers by 1.2 kJ/mol (1.4%) on average, and by at most 4. The forces leave out the grid's response. Adding it, on a finer grid, moved 34 structures' free energies by 0.3 kJ/mol on average (0.4% of a typical barrier), and by at most 3.", "separate_reactants": {"about": "The zero of every level is the cluster alone at 1 mol/L, and the etchant together with its waters at 1 mol/L, each in the continuum.", "cluster": {"centre": "Si2", "centre's_charge": 1.04, "centre's_neighbours": [{"atoms": "Si2–H7", "group": "H, which leaves", "length_ang": 1.493, "charge": -0.18}, {"atoms": "Si2–C1", "group": "CH₃", "length_ang": 1.872, "charge": -0.89, "angle_from_the_leaving_atom": 110}, {"atoms": "Si2–C3", "group": "CH₃", "length_ang": 1.872, "charge": -0.89, "angle_from_the_leaving_atom": 110}, {"atoms": "Si2–H8", "group": "H", "length_ang": 1.493, "charge": -0.18, "angle_from_the_leaving_atom": 107}], "highest_filled_eV": -10.871, "lowest_empty_eV": 1.347}, "etchant_with_its_waters": {"molecules": "F⁻ + 3 H₂O", "highest_filled_eV": -11.043}}, "mechanism": "associative: the centre takes a new group, and the bond breaks afterwards", "lowest_path_found": [{"point": "the reactants' complex", "molecules": "SiC₂H₈ + F⁻ + 3 H₂O", "free_energy_at_25_C_kJ_per_mol": {"ωB97M-V": 32.3, "PBE0-D3(BJ)": 31.5, "r²SCAN-D4": 30.7, "LC-ωPBE-D3(BJ)": 32.6, "CCSD(T)": 33.2, "ωB97M-V in C-PCM": 41.7}, "centre": "Si2", "centre's_charge": 1.02, "centre's_neighbours": [{"atoms": "Si2–H4", "group": "H, which leaves", "length_ang": 1.49, "charge": -0.18}, {"atoms": "Si2–C1", "group": "CH₃", "length_ang": 1.871, "charge": -0.89, "angle_from_the_leaving_atom": 110}, {"atoms": "Si2–C3", "group": "CH₃", "length_ang": 1.871, "charge": -0.89, "angle_from_the_leaving_atom": 110}, {"atoms": "Si2–H12", "group": "H", "length_ang": 1.493, "charge": -0.18, "angle_from_the_leaving_atom": 106}]}, {"point": "saddle 1", "what": "Between the two ends of its descents, Si2–F5 forms.", "unstable_mode_per_cm": "114i", "that_mode_mostly_changes": ["Si2–F5"], "free_energy_at_25_C_kJ_per_mol": {"ωB97M-V": 85.4, "PBE0-D3(BJ)": 90.6, "r²SCAN-D4": 85.5, "LC-ωPBE-D3(BJ)": 93.8, "CCSD(T)": 91.8, "ωB97M-V in C-PCM": 82.3}, "centre": "Si2", "centre's_charge": 1.07, "centre's_neighbours": [{"atoms": "Si2–H4", "group": "H, which leaves", "length_ang": 1.558, "charge": -0.29}, {"atoms": "Si2–C1", "group": "CH₃", "length_ang": 1.88, "charge": -0.88, "angle_from_the_leaving_atom": 98}, {"atoms": "Si2–C3", "group": "CH₃", "length_ang": 1.884, "charge": -0.88, "angle_from_the_leaving_atom": 97}, {"atoms": "Si2–F5", "group": "F", "length_ang": 2.188, "charge": -0.74, "hydrogen_bonds_accepted": 1, "angle_from_the_leaving_atom": 172}, {"atoms": "Si2–H12", "group": "H", "length_ang": 1.487, "charge": -0.19, "angle_from_the_leaving_atom": 95}]}, {"point": "intermediate 1", "what": "an adduct", "molecules": "SiC₂H₈F⁻ + 3 H₂O", "free_energy_at_25_C_kJ_per_mol": {"ωB97M-V": 83.5, "PBE0-D3(BJ)": 89.0, "r²SCAN-D4": 83.9, "LC-ωPBE-D3(BJ)": 92.3, "CCSD(T)": 89.7, "ωB97M-V in C-PCM": 80.4}, "centre": "Si2", "centre's_charge": 1.07, "centre's_neighbours": [{"atoms": "Si2–H4", "group": "H, which leaves", "length_ang": 1.558, "charge": -0.29}, {"atoms": "Si2–C1", "group": "CH₃", "length_ang": 1.883, "charge": -0.88, "angle_from_the_leaving_atom": 97}, {"atoms": "Si2–C3", "group": "CH₃", "length_ang": 1.88, "charge": -0.88, "angle_from_the_leaving_atom": 98}, {"atoms": "Si2–F5", "group": "F", "charge": -0.74, "hydrogen_bonds_accepted": 1, "angle_from_the_leaving_atom": 171}, {"atoms": "Si2–H12", "group": "H", "length_ang": 1.488, "charge": -0.19, "angle_from_the_leaving_atom": 95}]}, {"point": "saddle 2", "what": "Between the two ends of its descents, Si2–H4 breaks.", "unstable_mode_per_cm": "175i", "that_mode_mostly_changes": ["Si2–H4"], "free_energy_at_25_C_kJ_per_mol": {"ωB97M-V": 92.0, "PBE0-D3(BJ)": 90.4, "r²SCAN-D4": 85.2, "LC-ωPBE-D3(BJ)": 98.7, "CCSD(T)": 101.2, "ωB97M-V in C-PCM": 97.2}, "note": "By ωB97M-V, with the thermal terms, it lies under a neighbouring minimum, and so is no barrier from that side.", "centre": "Si2", "centre's_charge": 1.41, "centre's_neighbours": [{"atoms": "Si2–H4", "group": "H, which leaves", "length_ang": 2.533, "charge": -0.46}, {"atoms": "Si2–C1", "group": "CH₃", "length_ang": 1.864, "charge": -0.91, "angle_from_the_leaving_atom": 84}, {"atoms": "Si2–C3", "group": "CH₃", "length_ang": 1.864, "charge": -0.91, "angle_from_the_leaving_atom": 83}, {"atoms": "Si2–F5", "group": "F", "length_ang": 1.679, "charge": -0.63, "hydrogen_bonds_accepted": 0, "angle_from_the_leaving_atom": 170}, {"atoms": "Si2–H12", "group": "H", "length_ang": 1.478, "charge": -0.2, "angle_from_the_leaving_atom": 70}]}, {"point": "intermediate 2", "what": "an intermediate with the bond broken and a new group on the centre", "molecules": "SiC₂H₇F + H⁻ + 3 H₂O", "free_energy_at_25_C_kJ_per_mol": {"ωB97M-V": 93.7, "PBE0-D3(BJ)": 95.0, "r²SCAN-D4": 86.6, "LC-ωPBE-D3(BJ)": 105.6, "CCSD(T)": 104.5, "ωB97M-V in C-PCM": 87.3}, "centre": "Si2", "centre's_charge": 1.48, "centre's_neighbours": [{"atoms": "Si2–H4", "group": "H, which leaves", "length_ang": 4.243, "charge": -0.64}, {"atoms": "Si2–C1", "group": "CH₃", "length_ang": 1.851, "charge": -0.92, "angle_from_the_leaving_atom": 74}, {"atoms": "Si2–C3", "group": "CH₃", "length_ang": 1.85, "charge": -0.93, "angle_from_the_leaving_atom": 64}, {"atoms": "Si2–F5", "group": "F", "length_ang": 1.654, "charge": -0.59, "hydrogen_bonds_accepted": 1, "angle_from_the_leaving_atom": 74}, {"atoms": "Si2–H12", "group": "H", "length_ang": 1.485, "charge": -0.19, "angle_from_the_leaving_atom": 174}]}, {"point": "saddle 3", "what": "Between the two ends of its descents, H16 moves from O6 to H4.", "unstable_mode_per_cm": "1341i", "that_mode_mostly_changes": ["H4–H16", "O6–H16"], "free_energy_at_25_C_kJ_per_mol": {"ωB97M-V": 100.9, "PBE0-D3(BJ)": 98.8, "r²SCAN-D4": 85.1, "LC-ωPBE-D3(BJ)": 111.8, "CCSD(T)": 111.5, "ωB97M-V in C-PCM": 96.8}, "centre": "Si2", "centre's_charge": 1.48, "centre's_neighbours": [{"atoms": "Si2–H4", "group": "H₂, which leaves", "length_ang": 5.002, "charge": -0.48}, {"atoms": "Si2–C1", "group": "CH₃", "length_ang": 1.85, "charge": -0.92, "angle_from_the_leaving_atom": 42}, {"atoms": "Si2–C3", "group": "CH₃", "length_ang": 1.851, "charge": -0.92, "angle_from_the_leaving_atom": 87}, {"atoms": "Si2–F5", "group": "F", "length_ang": 1.654, "charge": -0.59, "hydrogen_bonds_accepted": 1, "angle_from_the_leaving_atom": 87}, {"atoms": "Si2–H12", "group": "H", "length_ang": 1.485, "charge": -0.19, "angle_from_the_leaving_atom": 154}], "other_changing_bonds": [{"atoms": "H4–H16", "length_ang": 1.056}, {"atoms": "O6–H16", "length_ang": 1.209}]}, {"point": "the products' complex", "molecules": "SiC₂H₈OF⁻ + H₂ + 2 H₂O", "free_energy_at_25_C_kJ_per_mol": {"ωB97M-V": -10.1, "PBE0-D3(BJ)": 4.5, "r²SCAN-D4": -8.9, "LC-ωPBE-D3(BJ)": 0.3, "CCSD(T)": -7.6, "ωB97M-V in C-PCM": -17.4}, "centre": "Si2", "centre's_charge": 1.42, "centre's_neighbours": [{"atoms": "Si2–H4", "group": "H₂, which leaves", "length_ang": 3.974, "charge": 0.0}, {"atoms": "Si2–C1", "group": "CH₃", "length_ang": 1.89, "charge": -0.9}, {"atoms": "Si2–C3", "group": "CH₃", "length_ang": 1.889, "charge": -0.9}, {"atoms": "Si2–F5", "group": "F", "length_ang": 1.809, "charge": -0.71, "hydrogen_bonds_accepted": 0}, {"atoms": "Si2–O8", "group": "OH", "length_ang": 1.883, "charge": -0.86, "hydrogen_bonds_accepted": 2}, {"atoms": "Si2–H12", "group": "H", "length_ang": 1.496, "charge": -0.23}]}], "barrier": {"at_25_C_kJ_per_mol": {"ωB97M-V": 100.9, "PBE0-D3(BJ)": 98.8, "r²SCAN-D4": 86.6, "LC-ωPBE-D3(BJ)": 111.8, "CCSD(T)": 111.5, "ωB97M-V in C-PCM": 97.2}, "range_over_the_methods_kJ_per_mol": 25.2, "that_range_as_percent_of_ωB97M-V's_barrier": 25, "by_ωB97M-V_it_runs": "from the separate reactants to saddle 3", "its_parts_by_ωB97M-V_kJ_per_mol": {"energy_in_a_vacuum": 35.5, "the_continuum": 22.9, "zero_point_energy": -9.4, "thermal_enthalpy": -1.5, "minus_T_times_entropy": 53.4}, "the_same_rise_by_the_structures'_B3LYP-D4_kJ_per_mol": 113.3}, "rates": [{"celsius": 25, "barrier_by_ωB97M-V_kJ_per_mol": 100.9, "log10_of_the_rate_per_second_with_1_mol_per_L_of_etchant": {"ωB97M-V": -4.9, "PBE0-D3(BJ)": -4.5, "r²SCAN-D4": -2.4, "LC-ωPBE-D3(BJ)": -6.8, "CCSD(T)": -6.7, "ωB97M-V in C-PCM": -4.2}, "log10_of_the_dilute_rate_constant_from_the_separate_reactants_by_ωB97M-V_L_per_mol_s": -4.9}, {"celsius": 80, "barrier_by_ωB97M-V_kJ_per_mol": 110.6, "log10_of_the_rate_per_second_with_1_mol_per_L_of_etchant": {"ωB97M-V": -3.5, "PBE0-D3(BJ)": -3.2, "r²SCAN-D4": -1.3, "LC-ωPBE-D3(BJ)": -5.1, "CCSD(T)": -5.1, "ωB97M-V in C-PCM": -2.9}}], "net_reaction": {"about": "That bond's reaction with the neutral reagent, between separate molecules in the continuum with no explicit water, each at 1 mol/L but for water, which is pure. Against eight measured equilibria, ωB97M-V's net reactions are 28 kJ/mol (109%) too favourable for the four in which HF replaces a borate's OH, and 6 (47%) off on average for the rest. Against the NBS tables (Wagman et al., J. Phys. Chem. Ref. Data 11, Suppl. 2, 1982), ωB97M-V in SMD hydrates a lone HF 14 kJ/mol (43%) too weakly, and a water 4 kJ/mol (16%) too strongly, which by itself makes the side with HF too high.", "smiles": "C[SiH2]C + F >> C[SiH](C)F + [H][H]", "free_energy_at_25_C_kJ_per_mol": {"ωB97M-V": -113.7, "PBE0-D3(BJ)": -104.0, "r²SCAN-D4": -119.5, "LC-ωPBE-D3(BJ)": -108.5, "CCSD(T)": -111.3, "ωB97M-V in C-PCM": -117.6}}, "other_saddles_or_held_points": {"about": "These are the structures' own B3LYP-D4 energies, with no thermal terms, above the reactants' complex. None is on the paths above.", "list": [{"between": ["the products' complex", "intermediate 1"], "is_a_saddle": true, "energy_kJ_per_mol": 92.0, "changing_bonds_ang": ["Si–H 1.95", "H–H 0.98", "O–H 1.27"]}]}, "starts_in_the_search": 9807, "doubts": ["Some of these results are doubtful; see the notes after them."], "series": ["Si–H, with H or CH₃ on the centre, in which what changes is the number of CH₃ groups on the centre", "SiH(CH₃)₂–H with each etchant"], "structures_ang": {"the separate cluster": ["C -1.147 -0.919 -0.594", "Si -0.358 0.607 0.149", "C 1.472 0.369 0.459", "H -1.038 -1.781 0.085", "H -2.223 -0.763 -0.779", "H -0.668 -1.176 -1.553", "H -0.563 1.769 -0.764", "H -1.041 0.948 1.431", "H 1.641 -0.469 1.155", "H 1.925 1.274 0.895", "H 1.999 0.141 -0.483"], "the reactants' complex": ["C 1.295 1.625 0.366", "Si -0.183 1.112 1.394", "C -0.025 -0.644 2.018", "H -1.430 1.251 0.590", "F -0.665 -1.089 -2.060", "O -2.531 -1.870 -0.446", "O -0.656 1.397 -2.781", "O 1.660 -1.878 -1.237", "H 2.221 1.570 0.963", "H 1.185 2.657 -0.004", "H 1.410 0.958 -0.504", "H -0.323 2.041 2.555", "H 0.063 -1.347 1.174", "H -0.903 -0.934 2.618", "H 0.873 -0.754 2.648", "H -2.129 -1.885 0.434", "H -1.799 -1.563 -1.054", "H -0.649 0.442 -2.486", "H -0.014 1.836 -2.207", "H 0.762 -1.565 -1.543", "H 1.838 -1.359 -0.439"], "saddle 1": ["C 2.815 -0.739 -0.073", "Si 1.025 -0.220 0.176", "C -0.315 -1.371 -0.478", "H 0.904 -0.615 1.678", "F 1.071 0.612 -1.847", "O -1.206 1.741 -1.994", "O -1.440 0.251 2.588", "O -2.593 1.743 0.439", "H 3.484 -0.077 0.503", "H 2.960 -1.762 0.312", "H 3.126 -0.711 -1.126", "H 0.729 1.220 0.405", "H -0.265 -2.339 0.048", "H -0.227 -1.550 -1.559", "H -1.312 -0.942 -0.284", "H -1.722 1.233 -2.637", "H -0.305 1.286 -1.961", "H -0.563 -0.105 2.329", "H -1.981 -0.539 2.748", "H -2.048 1.684 -0.380", "H -2.134 1.199 1.113"], "saddle 2": ["C -0.358 -1.765 1.036", "Si -1.253 -0.721 -0.222", "C -1.807 0.962 0.358", "H 0.992 0.433 -0.444", "F -2.712 -1.538 -0.376", "O 2.496 -1.335 -1.251", "O 0.541 2.328 -1.956", "O 1.878 1.323 1.672", "H 0.055 -2.673 0.567", "H 0.463 -1.223 1.523", "H -1.077 -2.082 1.811", "H -0.781 -0.820 -1.619", "H -1.004 1.510 0.868", "H -2.160 1.572 -0.490", "H -2.648 0.838 1.061", "H 1.909 -1.957 -1.707", "H 1.877 -0.606 -0.923", "H 0.730 1.555 -1.334", "H -0.347 2.620 -1.701", "H 1.693 0.629 2.322", "H 1.516 0.949 0.804"], "saddle 3": ["C 1.602 -0.822 -0.514", "Si 0.926 -1.663 0.989", "C -0.672 -2.553 0.705", "H -0.611 1.645 -2.433", "F 0.636 -0.497 2.125", "O -1.950 0.965 -0.739", "O 0.979 2.950 -0.801", "O -0.621 1.994 1.323", "H 2.487 -0.215 -0.269", "H 0.844 -0.171 -0.978", "H 1.900 -1.584 -1.254", "H 1.939 -2.540 1.629", "H -1.056 -2.996 1.638", "H -0.518 -3.366 -0.025", "H -1.431 -1.866 0.298", "H -1.251 1.330 -1.655", "H -2.806 1.387 -0.910", "H 0.533 2.688 0.036", "H 0.433 2.486 -1.482", "H -0.182 1.229 1.730", "H -1.180 1.600 0.587"], "the products' complex": ["C 1.526 1.127 -0.846", "Si 0.454 -0.424 -0.967", "C 0.908 -1.870 0.160", "H 1.128 0.955 2.699", "F 1.424 -1.080 -2.345", "O -2.050 2.418 -0.684", "O -2.803 -1.467 0.719", "O -0.806 0.250 0.260", "H 2.539 0.973 -1.249", "H 1.612 1.469 0.199", "H 1.062 1.952 -1.414", "H -0.719 -0.499 -1.892", "H 1.009 -1.539 1.207", "H 0.107 -2.630 0.141", "H 1.844 -2.366 -0.142", "H 0.538 0.881 3.175", "H -1.365 2.929 -1.141", "H -2.384 -2.338 0.777", "H -1.568 1.617 -0.328", "H -2.044 -0.836 0.554", "H -0.412 0.476 1.116"]}, "notes_on_the_results": {"doubts": ["For intermediate 1: a further imaginary mode of 112i cm⁻¹ remained, though it was pushed along that mode and relaxed again."]}, "run_times": ["search by a learned potential (OrbMol-v2) plus a model of solvation, 4 runs (10 to 21 atoms): 14 to 1,454 s each on 16 vCPUs (AMD EPYC, Intel Xeon).", "convergence of saddles, with the descents to their ends, by B3LYP-D4 in C-PCM water, in PySCF, 4 runs (21 atoms): 395 to 572 s each on 4 vCPUs (AMD EPYC, Intel Xeon).", "relaxation of the lowest candidates by B3LYP-D4 in C-PCM water, in PySCF, 11 runs (2 to 21 atoms): 12 to 520 s each on 4 vCPUs (AMD EPYC, Intel Xeon).", "vibrations by B3LYP-D4 in C-PCM water, in PySCF, 7 runs (21 atoms): 243 to 411 s each on 16 vCPUs (AMD EPYC, Intel Xeon).", "def2-TZVPD single points in PySCF, in four functionals in SMD water, and in ωB97M-V also in C-PCM and a vacuum, 13 runs (2 to 21 atoms): 5 to 345 s each on 4 vCPUs (AMD EPYC, Intel Xeon).", "vibrations by B3LYP-D4 in C-PCM water, in PySCF, 5 runs (2 to 11 atoms): 4 to 95 s each on 4 vCPUs (AMD EPYC, Intel Xeon).", "search by a learned potential (OrbMol-v2) plus a model of solvation, 2 runs (2 atoms): 11 to 13 s each on 4 vCPUs (AMD EPYC)."]}